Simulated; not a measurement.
{"formula": "AsOF", "space_group": "Cc", "property": "Raman spectrum", "method": {"name": "harmonic modes at Γ, from force constants by displacements in r²SCAN+rVV10, and Born charges and Raman tensors by perturbation theory in r²SCAN, with Placzek's formula for a powder's areas at 532 nm and 300 K, off resonance", "program": "The DFT code, with our own scripts for the modes, their symmetries and their areas", "known_error": "In our tests on 40 insulators, half of 110 measured Raman lines were met within 1.4%, and nine in ten within 7%; the line of largest area was the one that is measured strongest in 8 of 10 crystals (whose spectra we took from memory), and no efficiency was set against a measured one."}, "notes": ["Strongest means of largest area. Widths aren't calculated, and a narrow line may stand taller.", "Only a few kinds of bond are examined in naming a mode's motion, so it may also stretch others.", "Stability away from Γ wasn't calculated.", "The remaining notes are on the crystal's structure and ground state.", "The gap in r²SCAN+rVV10 is typically 20 to 30% too narrow, by our tests."], "caution": "Some of these results are doubtful; see the notes after them.", "values": {"lines_allowed_by_symmetry": 15, "strongest_line_cm-1": 480, "strongest_line_percent_of_area": 38, "strongest_line_efficiency_1e-9_per_cm_per_sr": 210, "total_efficiency_1e-9_per_cm_per_sr": 560, "lines": [{"frequency_cm-1": 62, "symmetry": "A″", "area_percent_of_strongest": 22, "kinetic_energy_and_motion": "As 56%, F 42%"}, {"frequency_cm-1": 94, "symmetry": "A″", "area_percent_of_strongest": 3, "kinetic_energy_and_motion": "F 64%, O 25%"}, {"frequency_cm-1": 113, "symmetry": "A′", "area_percent_of_strongest": 7, "kinetic_energy_and_motion": "F 76%, O 16%"}, {"frequency_cm-1": 173, "symmetry": "A′", "area_percent_of_strongest": 5, "kinetic_energy_and_motion": "F 79%"}, {"frequency_cm-1": 213, "symmetry": "A″", "area_percent_of_strongest": 9, "kinetic_energy_and_motion": "F 60%, As 31%"}, {"frequency_cm-1": 218, "symmetry": "A′", "area_percent_of_strongest": 10, "kinetic_energy_and_motion": "As 61%, O 33%"}, {"frequency_cm-1": 277, "symmetry": "A″", "area_percent_of_strongest": 10, "kinetic_energy_and_motion": "As 54%, O 31%, F 15%"}, {"frequency_cm-1": 313, "symmetry": "A″", "area_percent_of_strongest": 1, "kinetic_energy_and_motion": "O 43%, As 34%, F 23%"}, {"frequency_cm-1": 363, "symmetry": "A′", "area_percent_of_strongest": 2, "kinetic_energy_and_motion": "O 54%, F 24%, As 22%"}, {"frequency_cm-1": 480, "symmetry": "A′", "area_percent_of_strongest": 100, "kinetic_energy_and_motion": "O 66%, As 31%; stretches As–O"}, {"frequency_cm-1": 519, "symmetry": "A″", "area_percent_of_strongest": 6, "kinetic_energy_and_motion": "F 67%, As 21%; stretches As–F"}, {"frequency_cm-1": 552, "symmetry": "A′", "area_percent_of_strongest": 79, "kinetic_energy_and_motion": "F 78%, As 19%; stretches As–F"}, {"frequency_cm-1": 584, "symmetry": "A″", "area_percent_of_strongest": 6, "kinetic_energy_and_motion": "O 76%, As 15%"}, {"frequency_cm-1": 636, "symmetry": "A′", "area_percent_of_strongest": "<1", "kinetic_energy_and_motion": "O 91%; stretches As–O"}, {"frequency_cm-1": 794, "symmetry": "A″", "area_percent_of_strongest": 2, "kinetic_energy_and_motion": "O 88%; stretches As–O"}], "optical_modes_by_where_symmetry_allows_them": {"Raman and infrared": "7A′ + 8A″"}, "mean_electronic_permittivity": 2.97}, "structure": {"cell": {"a": 4.548, "b": 9.196, "c": 4.556, "beta": 94}, "sites": [["As", "4a", 0, 0.1186, 0], ["O", "4a", 0.0351, 0.0651, 0.374], ["F", "4a", 0.1078, 0.3839, 0.4615]], "relaxed_in": "r²SCAN+rVV10", "starting_structure": "a calculated one from the Alexandria database"}, "ground_state": {"method": "r²SCAN+rVV10", "program": "dft", "energy_above_hull_meV_per_atom": 0, "magnetic_order": "none"}, "notes_on_the_results": {"notes": ["The line at 552 cm⁻¹ is 79% as strong as the strongest, so the calculation's error could make them change places.", "In the vibration at 480 cm⁻¹, with the largest move of an atom taken as 0.1 Å, the first-order changes of length include +0.07 Å for As–O (1.77 to 1.80 Å long) and −0.03 Å for As–F (1.78 Å long).", "Polar modes are given at their transverse frequencies, with only the Raman area that is scattered within about 15 cm⁻¹ of those. Their longitudinal and oblique waves scatter at other frequencies, up to 842 cm⁻¹, and are left out of the lines, the total and the shares.", "The remaining notes are on the crystal's structure and ground state.", "Learned potentials relaxed some other structures of this formula and put them higher, and DFT didn't calculate them, so one may still be lower."]}, "run_times": {"this_property": ["r²SCAN+rVV10 finite-difference Γ-point phonons with their ground state (6 atoms, 90 k-points): 27 s on 16 vCPUs (AMD EPYC).", "r²SCAN DFPT permittivity and Born charges with their ground state (6 atoms, 90 k-points, further k-points of its own for the field's response): 24 s on 4 vCPUs (AMD EPYC).", "r²SCAN DFPT Raman tensors and χ⁽²⁾ with their ground state (6 atoms, 4×4×4 k-mesh, 6×6×6 k-mesh for the density and further k-points of its own for the field's response): 30 s on 16 vCPUs (AMD EPYC).", "Together these used 17 vCPU-minutes."]}}